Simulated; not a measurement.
{"formula": "NaSrYCl6", "space_group": "P-31c", "property": "relaxed structure and formation energy", "method": {"name": "r²SCAN+rVV10", "program": "dft"}, "notes": ["A learned potential took the relaxation's first steps, and DFT finished it. No distortion of lower symmetry was looked for, except any that an order of spins or orbitals brings, so the crystal may be unstable against one.", "The hull is built from a list of measured and predicted phases of these elements, in the same method. Most of those were relaxed by a learned potential and then loosely by DFT, which in a few left the potential's cell as it was.", "In our tests the cohesive energies of 22 transition metals missed by 0.4 eV per atom on average, and a compound carries its elements' errors in proportion.", "Our list of phases has no other structure of this formula, so none was compared.", "The gap of a halide in r²SCAN+rVV10 is typically 25 to 35% too narrow, by our tests."], "values": {"formation_energy_eV_per_atom": -2.62, "energy_above_hull_meV_per_atom": 37, "cohesive_energy_eV_per_atom": 4.32, "band_gap_eV": 5.34, "gap_is_direct": false, "least_direct_gap_eV": 5.46, "density_g_per_cm3": 2.67, "volume_Å3_per_atom": 28.45, "magnetic_order": "none", "dimensions_of_bonding": 3, "is_polar": false, "nearest_neighbours_Å": {"Y–Cl": 2.64, "Na–Cl": 2.84, "Sr–Cl": 2.88}, "neighbours": {"Na": "6 Cl at 2.84 Å [NaCl₆ octahedron, angles 84 to 96°]", "Sr": "6 Cl at 2.88 Å [SrCl₆ octahedron, angles 80 to 96°]", "Y": "6 Cl at 2.64 Å [YCl₆ octahedron]", "Cl": "1 Y at 2.64 Å, 1 Na at 2.84 Å and 1 Sr at 2.88 Å"}, "lowest_mixture_of_other_formulas": [{"formula": "NaYCl4", "space_group": "P-1", "share_of_atoms": 0.667, "formation_energy_eV_per_atom": -2.521, "structure_is_from": "the Materials Project"}, {"formula": "SrCl2", "space_group": "Pnma", "share_of_atoms": 0.333, "formation_energy_eV_per_atom": -2.932, "structure_is_by_analogy": true}], "energy_above_that_mixture_meV_per_atom": 37}, "structure": {"cell": {"a": 7.099, "c": 11.734}, "sites": [["Na", "2b", 0, 0, 0], ["Sr", "2c", "1/3", "2/3", 0.25], ["Y", "2d", "2/3", "1/3", 0.25], ["Cl", "12i", 0.0263, 0.3561, 0.6245]], "relaxed_in": "r²SCAN+rVV10", "before_relaxation": {"source": "a calculated one from the Alexandria database", "space_group": "P-31c", "cell": {"a": 7.213, "c": 12.257}, "sites": [["Na", "2b", 0, 0, 0], ["Sr", "2c", "1/3", "2/3", 0.25], ["Y", "2d", "2/3", "1/3", 0.25], ["Cl", "12i", 0.0267, 0.361, 0.6287]]}}, "notes_on_the_results": {"notes": ["Through its 6 Cl, Na shares corners with 6 Sr and 6 Y. Through its 6 Cl, Sr shares edges with 3 Y, and corners with 6 Na. Through its 6 Cl, Y shares edges with 3 Sr, and corners with 6 Na.", "The formation energy is relative to bcc Na, fcc Sr (ferromagnetic in r²SCAN+rVV10, unlike the real metal; the moments lower that metal by about 8 meV per Sr atom), hcp Y (ferromagnetic in r²SCAN+rVV10, unlike the real metal; the moments lower that metal by about 40 meV per Y atom) and Cl₂ molecules.", "The SrCl₂ in the mixture lies 9 meV per atom below a measured form, which is in space group Fm-3m (COD 1541509).", "No moments survive from a start with parallel spins.", "The band gap is indirect, from Γ to M. The least direct gap lies at M."], "on_the_method": {"known_error": "On compounds with a large volume per atom in our tests, it missed measured formation enthalpies by 0.06 eV per atom and volumes by 1.7% on average. Its competing phases and elements may have used any of our builds. Put on one zero, their energies agreed within 0.13 meV per atom in nine of ten, but about one magnetic run in fifty ended in another state."}}, "run_times": {"relaxation_and_ground_state": ["The learned potential PET-MAD, first guess at the structure, which DFT may not use (18 atoms): 10 s on 4 vCPUs (AMD EPYC).", "r²SCAN+rVV10 single point, 2 runs (18 atoms): 22 s (81 k-points) and 27 s (32 k-points, spin-polarised) on 4 vCPUs (Intel Xeon).", "r²SCAN+rVV10 relaxation (18 atoms, 32 k-points, 5 steps): 8 s on 16 vCPUs (Intel Xeon).", "r²SCAN+rVV10 single point with band energies, 2 runs (18 atoms, 32 k-points): 6 s (bands at 25 k-points) and 7 s (bands at 15 k-points) on 16 vCPUs.", "Together these used 9.5 vCPU-minutes."]}}